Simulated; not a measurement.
{"formula": "Cs2KInF6", "space_group": "Fm-3m", "property": "effective masses", "method": {"name": "r²SCAN without spin–orbit coupling or phonons, as the bare bands' conductivity masses, averaged over each edge's carriers at 300 K", "program": "The DFT code and BoltzTraP2 26.3.1", "known_error": "We have no test on bands as narrow as its holes', whose masses depend strongly on the functional, and whose real carriers often hop as small polarons, while in our tests the electrons' masses of 12 semiconductors were 8% off HSE06's."}, "notes": ["The distance to the next band is the least at one k-point, among the states within 0.1 eV of the edge.", "The remaining notes are on the crystal's structure and ground state.", "The gap of a halide in r²SCAN is typically 25 to 35% too narrow, by our tests."], "values": {"electron_mass_mₑ": 0.56, "electron_density_of_states_mass_mₑ": 0.55, "effective_density_of_conduction_states_at_300_K_per_cm3": 1e+19, "conduction_bottom_at": "Γ", "distance_to_the_next_conduction_band_eV": 2.21, "hole_mass_mₑ": 4.2, "hole_density_of_states_mass_mₑ": 21, "effective_density_of_valence_states_at_300_K_per_cm3": 2.4e+21, "valence_top_at": "L", "distance_to_the_next_valence_band_eV": 0.0}, "structure": {"cell": {"a": 9.258}, "sites": [["Cs", "8c", 0.25, 0.25, 0.25], ["K", "4a", 0, 0, 0], ["In", "4b", 0.5, 0.5, 0.5], ["F", "24e", 0.2752, 0, 0]], "relaxed_in": "r²SCAN", "starting_structure": "a calculated one from the Materials Project"}, "ground_state": {"method": "r²SCAN", "program": "dft", "energy_above_hull_meV_per_atom": 0, "magnetic_order": "none"}, "notes_on_the_results": {"notes": ["Two bands meet at the valence top, to within 5 meV."]}, "run_times": {"this_property": ["r²SCAN single point with band energies, 3 runs (10 atoms, 4×4×4 k-mesh): from 5 s (bands at 1 k-point) to 21 s (bands at 93 k-points) on 4 vCPUs (Intel Xeon), summing to 32 s.", "r²SCAN single point with band energies, 3 runs (10 atoms, 4×4×4 k-mesh): from 7 s to 10 s (both of those: bands at 320 k-points) on 16 vCPUs (AMD EPYC), summing to 26 s.", "BoltzTraP2, band interpolation and Boltzmann transport (10 atoms, 10 bands, 197 irreducible k-points): 6 s on 4 vCPUs (Intel Xeon).", "Together these used 9.5 vCPU-minutes."]}}